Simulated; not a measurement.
{"material": "amorphous Na₂Si₂O₅", "defect": "Sb in place of Si", "method": "These results are calculated by density functional theory, in the hybrid HSE06 unless a key names another functional. The film is modelled by 6 periodic cells, with no surface, which were chosen from 8 for a low energy, a wide gap and few dangling bonds. First the learned potential PET-MAD-S 1.6 quenched them from the melt at about 70 K/ps, with springs to keep hot anions from pairing. r²SCAN then aged each by keeping whichever of over 100 local disturbances lowered it, and r²SCAN+rVV10 relaxed it to zero stress. Plain r²SCAN then relaxed its atoms once more. Each site is a random Si atom of a cell. The film only relaxes about the defect, and isn't melted or annealed with it, so an impurity that was there during growth may be bonded otherwise. Our plane-wave PAW DFT code relaxed each charge at fixed volume and spin, first in r²SCAN (500 eV) from distorted starts and from the neighbouring charges' structures, and then in HSE06 (450 eV) from the best of those, at the k-point (¼, ¼, ¼), with Γ too for the band edges. Spin–orbit coupling and zero-point motion are left out. Charged cells have Kumagai and Oba's correction, and vertical levels that of Gake et al., both in our own code, with the film's dielectric constants from perturbation theory in r²SCAN, at Γ in one to three of its cells.", "known_error": "In our tests, mostly on vacancies, H and main-group guests in oxides and nitrides, a site's thermodynamic level in HSE06 moved by 0.05 eV in VASP at the same structures (root mean square), by 0.2 in a cell four times as large, and by 0.2 with 60% more starts, which moved a mean of six sites by 0.1. Most hardly moved, and a few by 1 eV or more. Those starts moved HSE06's vertical levels by 0.4 eV, and formation energies in both HSE06 and r²SCAN by 0.2, apart from two sites in Si₃N₄. Where we compared them, HSE06's gaps of such cells lay from about 1.5 eV under measured ones (SiO₂ and AlN) to about 1 over (Nb₂O₅), so whether a level near an edge is in a real film's gap isn't settled.", "check_against_measurements": "In HSE06, eleven vertical levels in amorphous oxides were 0.9 eV from measured absorption, photoemission and detrapping energies (root mean square), which misses our bar of 0.6, though an absorption also has the attraction that these leave out. The error in a change was 1.2 eV, against 2.1 for predicting none. HSE06's thermodynamic levels in two silicate glasses failed against redox potentials in melts: under 80% of pairs were in order, and changes were worse than predicting none. A melt compensates each charge and these cells don't, and the errors follow the defect's charge, by about 1 eV for each unit.", "warnings": ["Some of these results are doubtful; see the notes after them."], "definitions": "A level is the Fermi level at which two relaxed charges are equal in energy, whatever barrier lies between them. A vertical level keeps the atoms of its first charge, and has no attraction between electron and hole. Each method's edges are its own highest filled and lowest empty levels of the same cell with nothing added. They can be tail states, and they and the film's own traps can lie on the miscoordinated atoms that a fast quench leaves. U is the level at which a charge gains an electron less that at which it loses one. It is given only at sites where every carrier is on or beside the defect, and the spin on the Sb changes in both steps with no bond between anions made or broken, so its mean needn't be the difference of the mean levels. A carrier counts as spread if under about half of it lies in a sphere of 15 atoms' volume. So small a cell can't hold a shallow, hydrogen-like state. A state with no unpaired electron is spin-restricted. Each method has its own state of each charge, which is the lowest that it found, except that one with a spread carrier has to be 0.7 eV lower to count, and one with a carrier trapped elsewhere 0.5 eV. Charges that weren't tried can be lower, as the film itself can trap further carriers. A bond is any contact within 0.45 Å of the covalent radii's sum that no third atom bridges at over 80°. Formation energies have the Fermi level at the method's own valence edge, and exchange atoms with rhombohedral Sb and Si. They leave out what the glass itself gained, where undoing the defect shows a gain. If the Sb held all the change, its formal valence would be the charge plus 4. An atom's spin or share is that in its Voronoi cell.", "charges_tried": ["+1", "0", "−1"], "site": "2 of 6", "place_angstrom": [8.64, 12.22, 6.05], "bonds_of_the_Si_that_was_there_in_r2scan": "O at 1.58, O at 1.58, O at 1.67, O at 1.73 Å", "the_host_cells_atoms_by_number_of_bonds_in_r2scan": {"Na": {"3": 1, "4": 2, "5": 10, "6": 8, "7": 1, "8": 2}, "O": {"2": 7, "3": 24, "4": 22, "5": 6, "6": 1}, "Si": {"4": 24}}, "structure_before_relaxing_made_from_the_r2scan_host": {"lattice_angstrom": [[10.589, -0.218, 0.192], [-0.207, 11.589, 0.108], [0.203, 0.111, 12.013]], "positions_angstrom": {"Na1": [7.63, 2.63, 9.04], "Na2": [1.28, 5.92, 12.52], "Na3": [9.73, 9.2, 6.45], "Na4": [4.71, 7.8, 6.11], "Na5": [3.9, 10.89, 1.09], "Na6": [6.11, 7.22, 3.05], "Na7": [7.32, 7.64, 7.74], "Na8": [10.14, 3.08, 7.46], "Na9": [3.55, 5.18, 3.94], "Na10": [4.49, 3.55, 10.03], "Na11": [-0.04, -0.56, 8.69], "Na12": [2.66, 6.22, 9.06], "Na13": [10.34, 0.26, 1.54], "Na14": [6.35, 6.06, 10.46], "Na15": [8.47, 9.91, -0.77], "Na16": [1.12, 0.58, 6.24], "Na17": [0.13, 6.3, 6.64], "Na18": [10.03, 1.75, 10.68], "Na19": [1.95, 9.07, 9.45], "Na20": [0.63, -2.42, -0.08], "Na21": [10.51, 3.63, 4.71], "Na22": [2.72, 2.53, 1.8], "Na23": [6.07, 3.47, 3.04], "Na24": [7.09, 10.7, 7.96], "O25": [6.88, 3.52, 5.14], "O26": [8.97, 4.7, 6.29], "O27": [8.69, 7.25, 2.3], "O28": [9.5, 3.69, 9.56], "O29": [9.94, 1.62, 5.39], "O30": [3.19, 9.87, 3.09], "O31": [9.52, 7.58, 7.89], "O32": [2.31, 2.01, 10.47], "O33": [8.55, 6.33, 10.06], "O34": [9.19, 9.74, 1.45], "O35": [4.8, 10.33, 9.08], "O36": [2.68, 4.79, 1.67], "O37": [4.0, 2.84, 3.66], "O38": [3.38, 9.64, 5.76], "O39": [2.21, 0.61, 0.86], "O40": [1.22, 10.08, 7.29], "O41": [10.0, 8.9, 3.87], "O42": [6.77, 9.18, 6.07], "O43": [9.12, 11.16, 7.12], "O44": [3.33, 0.87, 8.36], "O45": [10.87, 6.03, 9.72], "O46": [6.66, 3.73, 10.69], "O47": [3.83, 8.18, 1.29], "O48": [-0.37, 8.85, 10.09], "O49": [1.34, 4.55, 6.21], "O50": [9.85, 2.36, 1.01], "O51": [5.23, 1.54, 5.68], "O52": [5.95, 10.62, 11.44], "O53": [4.0, 7.47, 3.92], "O54": [2.32, 7.65, 11.35], "O55": [4.0, 4.69, 6.37], "O56": [0.61, -0.02, 11.02], "O57": [6.42, 5.73, 6.49], "O58": [4.94, 5.55, 8.74], "O59": [10.33, 6.32, 4.16], "O60": [2.7, 7.83, 7.53], "O61": [6.31, 1.39, 0.26], "O62": [4.77, 3.45, 0.67], "O63": [7.71, 5.8, 4.2], "O64": [5.37, 10.6, 4.28], "O65": [1.6, 7.87, 2.7], "O66": [2.75, 2.36, 5.96], "O67": [3.27, 0.37, 4.45], "O68": [9.41, 4.61, 2.48], "O69": [9.77, 4.9, 11.94], "O70": [0.74, 1.62, 8.29], "O71": [5.94, 3.35, 7.55], "O72": [2.71, 3.46, 8.32], "O73": [4.24, 5.93, -0.13], "O74": [3.23, -0.43, 10.65], "O75": [7.06, 9.03, 9.55], "O76": [7.4, 9.21, 3.46], "O77": [5.37, 1.11, 9.97], "O78": [8.02, 0.57, 10.18], "O79": [1.17, 8.23, 5.38], "O80": [5.25, 5.4, 2.31], "O81": [7.44, 3.58, 1.16], "O82": [7.62, 1.51, 6.79], "O83": [7.78, 11.42, 4.86], "O84": [4.85, 8.3, 10.82], "Si85": [2.11, 8.97, 6.6], "Si86": [0.54, 7.97, 3.93], "Si87": [2.04, 0.58, 11.35], "Si88": [2.63, 3.82, 6.69], "Si89": [2.16, 1.97, 8.82], "Si90": [5.29, 4.87, 7.38], "Si91": [3.82, 7.57, 11.84], "Si92": [9.02, 5.98, 3.24], "Si93": [3.84, 1.84, 4.86], "Si94": [3.77, 10.51, 4.47], "Si95": [6.63, 0.58, 10.94], "Si96": [8.81, 8.88, 2.7], "Si97": [7.6, 4.95, 5.61], "Si98": [4.21, 0.08, 9.45], "Si99": [6.85, 10.09, 4.77], "Si100": [9.08, 3.72, 1.1], "Si101": [9.62, 5.06, 10.29], "Si102": [9.78, 7.36, 9.44], "Si103": [6.42, 2.43, 6.26], "Si104": [5.73, 9.5, 10.21], "Si105": [3.21, 8.24, 2.81], "Si106": [6.28, 3.05, 0.12], "Si107": [4.21, 4.94, 1.22], "Sb108": [8.64, 12.22, 6.05]}}, "gap_in_hse06_ev": 5.28, "gap_in_r2scan_ev": 4.19, "levels": [{"charges": "+1/0", "above_valence_edge_in_hse06_ev": 2.35, "below_conduction_edge_in_hse06_ev": 2.94, "above_valence_edge_in_r2scan_ev": 1.36}, {"charges": "0/−1", "above_valence_edge_in_hse06_ev": 2.52, "below_conduction_edge_in_hse06_ev": 2.76, "above_valence_edge_in_r2scan_ev": 1.69}], "vertical_levels": [{"from_charge": "+1", "to_charge": "0", "above_valence_edge_in_hse06_ev": 4.51, "below_conduction_edge_in_hse06_ev": 0.78}, {"from_charge": "0", "to_charge": "+1", "above_valence_edge_in_hse06_ev": 0.12, "below_conduction_edge_in_hse06_ev": 5.16}, {"from_charge": "0", "to_charge": "−1", "above_valence_edge_in_hse06_ev": 4.25, "below_conduction_edge_in_hse06_ev": 1.03}, {"from_charge": "−1", "to_charge": "0", "above_valence_edge_in_hse06_ev": 0.96, "below_conduction_edge_in_hse06_ev": 4.33}], "u_by_charge_in_hse06_ev": {"0": 0.18}, "states_in_hse06": [{"charge": "+1", "unpaired_electrons": 0, "lowest_of_the_charges_tried_at_fermi_levels": "below 2.35 eV", "formation_energy_in_r2scan_ev": 4.63, "correction_included_in_hse06_ev": 0.46, "bonds_of_the_added_Sb": "O at 1.82, O at 1.82, O at 1.90, O at 1.96 Å", "shortest_new_or_shortened_unbridged_contacts_between_the_films_cations": ["Na21–Na22 at 3.32 Å"], "unpaired_electrons_tried_in_either_method": [0], "starts": {"HSE06": 1, "r²SCAN": 8}, "largest_force_ev_per_angstrom": 0.01, "relaxed_positions_of_atoms_that_moved_over_0.15_angstrom": {"Na4": [4.2, 7.2, 6.11], "Na5": [3.83, 12.66, 1.66], "Na6": [5.93, 7.13, 2.89], "Na7": [7.26, 7.77, 7.56], "Na8": [10.29, 3.37, 7.71], "Na9": [3.52, 4.98, 3.88], "Na10": [4.28, 3.9, 10.22], "Na11": [0.04, -0.5, 8.81], "Na12": [2.61, 6.35, 9.21], "Na13": [10.13, 0.24, 1.66], "Na15": [8.29, 9.57, -0.78], "Na16": [1.53, 0.46, 6.42], "Na17": [0.31, 6.38, 6.74], "Na18": [10.16, 1.82, 10.75], "Na19": [1.96, 9.28, 9.52], "Na21": [10.6, 4.01, 4.76], "Na22": [1.35, 2.79, 1.89], "Na24": [7.34, 10.87, 7.97], "O28": [9.43, 3.7, 9.71], "O29": [10.21, 1.85, 4.52], "O30": [3.22, 9.75, 3.2], "O32": [2.1, 2.23, 10.56], "O35": [4.29, 10.17, 9.59], "O36": [2.58, 4.6, 1.67], "O37": [4.1, 2.44, 3.49], "O38": [3.4, 9.41, 5.87], "O39": [1.81, 0.88, 1.01], "O41": [9.9, 8.91, 3.74], "O42": [7.34, 9.49, 6.01], "O43": [9.56, 11.31, 6.84], "O44": [3.37, 0.91, 8.66], "O46": [6.52, 3.77, 10.59], "O47": [3.86, 7.94, 1.38], "O52": [6.21, 10.5, 11.4], "O53": [3.83, 7.26, 3.94], "O54": [2.47, 7.68, 11.27], "O56": [1.31, -0.3, 10.74], "O60": [2.39, 7.58, 7.44], "O61": [6.42, 1.35, 0.02], "O62": [4.75, 3.26, 0.63], "O64": [5.38, 10.46, 4.45], "O67": [3.31, 0.18, 4.71], "O68": [9.25, 4.58, 2.54], "O73": [4.11, 5.74, -0.14], "O74": [3.84, 0.46, 11.22], "O75": [6.78, 9.11, 9.24], "O76": [7.31, 9.13, 3.31], "O77": [5.88, 0.79, 9.57], "O78": [8.4, 0.41, 10.24], "O79": [1.05, 8.34, 5.3], "O80": [5.14, 5.21, 2.3], "O82": [7.75, 1.63, 6.65], "O83": [7.76, 11.5, 4.27], "O84": [5.14, 8.1, 11.03], "Si87": [2.22, 0.78, 11.47], "Si93": [3.91, 1.7, 4.85], "Si94": [3.79, 10.32, 4.6], "Si95": [6.93, 0.41, 10.83], "Si96": [8.73, 8.84, 2.56], "Si98": [4.37, 0.19, 9.71], "Si99": [6.94, 10.08, 4.61], "Si107": [4.11, 4.72, 1.22], "Sb108": [8.85, 12.38, 5.56]}}, {"charge": "0", "unpaired_electrons": 1, "carriers": "on or beside the defect", "lowest_of_the_charges_tried_at_fermi_levels": "above 2.35 eV and below 2.52 eV", "formation_energy_in_r2scan_ev": 5.99, "bonds_of_the_added_Sb": "O at 1.85, O at 1.93, O at 1.97, O at 2.24 Å", "atoms_with_most_spin": [{"atom": "Sb108", "spin": 0.34}, {"atom": "O29", "spin": 0.32, "from_the_added_atom_angstrom": 1.9, "bonds": "Sb at 1.93, Na at 2.36, Na at 2.61, Na at 2.61 Å"}, {"atom": "O82", "spin": 0.15, "from_the_added_atom_angstrom": 2.2, "bonds": "Si at 1.59, Sb at 2.24, Na at 2.38, Na at 2.41 Å"}], "unpaired_electrons_tried_in_either_method": [1], "starts": {"HSE06": 1, "r²SCAN": 16}, "largest_force_ev_per_angstrom": 0.039, "relaxed_positions_of_atoms_that_moved_over_0.15_angstrom": {"Na4": [4.23, 7.27, 6.12], "Na5": [3.83, 12.67, 1.66], "Na6": [5.95, 7.11, 2.92], "Na7": [7.28, 7.78, 7.55], "Na8": [10.25, 3.32, 7.71], "Na9": [3.52, 4.98, 3.88], "Na10": [4.32, 3.88, 10.18], "Na11": [0.03, -0.42, 8.69], "Na12": [2.61, 6.38, 9.19], "Na13": [10.16, 0.27, 1.98], "Na15": [8.37, 9.65, -0.79], "Na16": [1.4, 0.52, 6.21], "Na17": [0.28, 6.39, 6.67], "Na18": [10.18, 1.8, 10.82], "Na19": [1.95, 9.34, 9.48], "Na21": [10.61, 3.82, 4.73], "Na22": [1.35, 2.72, 2.02], "Na24": [7.34, 10.92, 7.81], "O28": [9.44, 3.69, 9.73], "O29": [10.62, 1.51, 4.23], "O30": [3.25, 9.75, 3.18], "O32": [2.1, 2.23, 10.54], "O35": [4.32, 10.19, 9.61], "O36": [2.59, 4.58, 1.66], "O37": [4.12, 2.46, 3.48], "O38": [3.42, 9.44, 5.84], "O39": [1.8, 0.87, 0.98], "O41": [9.9, 8.88, 3.74], "O42": [7.3, 9.4, 5.96], "O43": [9.52, 11.4, 6.68], "O44": [3.42, 0.93, 8.66], "O47": [3.87, 7.94, 1.38], "O52": [6.24, 10.5, 11.41], "O53": [3.84, 7.26, 3.93], "O54": [2.49, 7.68, 11.25], "O56": [1.35, -0.31, 10.68], "O60": [2.4, 7.65, 7.45], "O61": [6.43, 1.35, 0.06], "O62": [4.76, 3.26, 0.62], "O64": [5.41, 10.49, 4.42], "O66": [2.85, 2.42, 5.85], "O67": [3.32, 0.2, 4.66], "O70": [0.84, 1.69, 8.2], "O73": [4.13, 5.74, -0.13], "O74": [3.85, 0.48, 11.23], "O75": [6.8, 9.16, 9.21], "O76": [7.3, 9.09, 3.28], "O77": [5.91, 0.81, 9.62], "O78": [8.43, 0.43, 10.3], "O79": [1.07, 8.34, 5.29], "O80": [5.14, 5.2, 2.31], "O83": [7.86, 11.43, 4.22], "O84": [5.17, 8.1, 11.02], "Si87": [2.22, 0.78, 11.45], "Si91": [3.93, 7.46, 11.88], "Si93": [3.91, 1.71, 4.84], "Si94": [3.82, 10.35, 4.58], "Si95": [6.96, 0.41, 10.86], "Si96": [8.74, 8.81, 2.56], "Si98": [4.39, 0.21, 9.72], "Si99": [6.98, 10.09, 4.58], "Si107": [4.12, 4.71, 1.22], "Sb108": [8.9, 12.6, 5.42]}}, {"charge": "−1", "unpaired_electrons": 0, "carriers": "on or beside the defect", "lowest_of_the_charges_tried_at_fermi_levels": "above 2.52 eV", "formation_energy_in_r2scan_ev": 7.68, "correction_included_in_hse06_ev": 0.1, "bonds_of_the_added_Sb": "O at 1.90, O at 1.94, O at 2.03, Na at 3.41 Å", "unpaired_electrons_tried_in_either_method": [0, 2], "starts": {"HSE06": 1, "r²SCAN": 19}, "largest_force_ev_per_angstrom": 0.025, "relaxed_positions_of_atoms_that_moved_over_0.15_angstrom": {"Na1": [7.56, 2.67, 9.18], "Na3": [9.65, 9.35, 6.32], "Na4": [4.22, 7.3, 6.12], "Na5": [3.78, 12.72, 1.73], "Na6": [5.94, 7.05, 2.94], "Na7": [7.3, 7.85, 7.51], "Na8": [9.98, 3.03, 7.6], "Na9": [3.54, 4.93, 3.91], "Na10": [4.35, 3.89, 10.12], "Na11": [0.03, -0.4, 8.57], "Na12": [2.6, 6.42, 9.18], "Na13": [10.15, 0.19, 1.99], "Na15": [8.39, 9.68, -0.83], "Na16": [1.28, 0.61, 5.97], "Na18": [10.19, 1.81, 10.78], "Na19": [1.95, 9.38, 9.42], "Na20": [0.75, -2.34, -0.16], "Na22": [1.26, 2.66, 2.06], "Na23": [6.24, 3.43, 3.12], "Na24": [7.37, 11.06, 7.66], "O25": [6.78, 3.58, 5.32], "O27": [8.72, 7.07, 2.16], "O29": [10.73, 1.44, 4.1], "O30": [3.25, 9.74, 3.18], "O32": [2.07, 2.22, 10.52], "O34": [9.17, 9.58, 1.28], "O35": [4.32, 10.21, 9.62], "O36": [2.57, 4.54, 1.68], "O37": [4.28, 2.47, 3.56], "O38": [3.45, 9.45, 5.81], "O39": [1.78, 0.85, 0.96], "O41": [9.9, 8.8, 3.71], "O42": [7.32, 9.38, 5.87], "O43": [9.43, 11.54, 6.47], "O44": [3.44, 0.95, 8.67], "O46": [6.54, 3.85, 10.68], "O47": [3.88, 7.94, 1.37], "O51": [5.36, 1.49, 5.85], "O52": [6.24, 10.5, 11.42], "O53": [3.85, 7.24, 3.93], "O54": [2.49, 7.69, 11.26], "O55": [3.96, 4.84, 6.38], "O56": [1.38, -0.33, 10.65], "O58": [4.84, 5.77, 8.71], "O60": [2.39, 7.75, 7.48], "O61": [6.44, 1.38, 0.07], "O62": [4.73, 3.25, 0.63], "O64": [5.47, 10.46, 4.33], "O66": [2.93, 2.43, 5.88], "O67": [3.43, 0.22, 4.65], "O68": [9.34, 4.48, 2.55], "O70": [0.85, 1.67, 8.16], "O71": [5.76, 3.47, 7.68], "O73": [4.11, 5.73, -0.11], "O74": [3.85, 0.5, 11.24], "O75": [6.8, 9.2, 9.19], "O76": [7.28, 8.9, 3.21], "O77": [5.91, 0.83, 9.65], "O78": [8.44, 0.43, 10.35], "O79": [1.1, 8.31, 5.26], "O80": [5.13, 5.18, 2.31], "O82": [7.64, 1.75, 7.2], "O83": [8.03, 11.19, 3.93], "O84": [5.17, 8.11, 11.01], "Si87": [2.21, 0.77, 11.43], "Si91": [3.93, 7.46, 11.88], "Si93": [4.04, 1.71, 4.91], "Si94": [3.88, 10.35, 4.55], "Si95": [6.97, 0.42, 10.88], "Si96": [8.75, 8.71, 2.51], "Si98": [4.4, 0.23, 9.74], "Si99": [7.04, 10.0, 4.44], "Si103": [6.44, 2.48, 6.52], "Si107": [4.09, 4.69, 1.23], "Sb108": [8.83, 12.67, 5.07]}}], "notes_on_the_results": {"warnings": ["HSE06 often shares a hole between two O in silica, as at five of our six sites of Al there, where spin resonance finds it on one."]}}